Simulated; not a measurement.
{"formula": "NaInBr4", "space_group": "P2_12_12_1", "property": "relaxed structure and formation energy", "method": {"name": "r²SCAN+rVV10", "program": "dft", "known_error": "On compounds with a large volume per atom in our tests, it missed measured formation enthalpies by 0.06 eV per atom and volumes by 1.7% on average. Its competing phases and elements may have used one too. Put on one zero, their energies agreed within 0.13 meV per atom in nine of ten, but about one magnetic run in fifty ended in another state."}, "notes": ["The hull is built from a list of measured and predicted phases of these elements, in the same method. Most of those were relaxed by a learned potential and then loosely by DFT, which in a few left the potential's cell as it was.", "A label such as Br1 counts that element's sites, in the structure's order.", "The formation energy is relative to bcc Na, fcc In and solid Br₂.", "The gap of a halide in r²SCAN+rVV10 is typically 25 to 35% too narrow, by our tests."], "structure": {"cell": {"a": 6.72, "b": 10.336, "c": 10.827}, "sites": [["Na", "4a", 0.0565, 0.0328, 0.145], ["In", "4a", 0.0289, 0.7431, 0.7867], ["Br", "4a", 0.1478, 0.5491, 0.9069], ["Br", "4a", 0.1527, 0.7529, 0.2086], ["Br", "4a", 0.1772, 0.9458, 0.8835], ["Br", "4a", 0.1876, 0.7427, 0.576]], "relaxed_in": "r²SCAN+rVV10", "before_relaxation": {"source": "a measured one from the Crystallography Open Database", "space_group": "P2_12_12_1", "cell": {"a": 6.761, "b": 10.507, "c": 11.081}, "sites": [["Na", "4a", 0.0589, 0.034, 0.143], ["In", "4a", 0.0357, 0.7415, 0.7878], ["Br", "4a", 0.1452, 0.5525, 0.9053], ["Br", "4a", 0.1661, 0.7534, 0.2123], ["Br", "4a", 0.1794, 0.9384, 0.881], ["Br", "4a", 0.1891, 0.7401, 0.5826]]}}, "values": {"formation_energy_eV_per_atom": -1.236, "energy_above_hull_meV_per_atom": 35, "cohesive_energy_eV_per_atom": 2.85, "band_gap_eV": 3.22, "gap_is_direct": false, "least_direct_gap_eV": 3.23, "density_g_per_cm3": 4.04, "volume_Å3_per_atom": 31.33, "magnetic_order": "none", "dimensions_of_bonding": 3, "is_polar": false, "nearest_neighbours_Å": {"In–Br": 2.52, "Na–Br": 2.93}, "neighbours": {"Na": "7 Br (6 at 2.93 to 3.15 and 1 at 3.62 Å) [1 more Br at 4.10 Å]", "In": "4 Br (2 at 2.52, 1 at 2.53 and 1 at 2.55 Å) [InBr₄ tetrahedron, angles 102 to 116°]", "Br1": "1 In at 2.52 Å and 1 Na at 2.93 Å", "Br2": "1 In at 2.53 Å and 2 Na at 3.04 and 3.11 Å", "Br3": "1 In at 2.55 Å and 2 Na at 3.08 and 3.15 Å", "Br4": "1 In at 2.52 Å and 2 Na at 2.98 and 3.62 Å"}, "shortest_distances_of_other_pairs_Å": {"Na–In": 3.94}, "lowest_mixture_of_other_formulas": [{"formula": "InBr3", "space_group": "C2/m", "share_of_atoms": 0.667, "formation_energy_eV_per_atom": -1.007, "structure_is_from": "the Materials Project"}, {"formula": "NaBr", "space_group": "Fm-3m", "share_of_atoms": 0.333, "formation_energy_eV_per_atom": -1.8, "structure_is_from": "the Materials Project"}], "energy_above_that_mixture_meV_per_atom": 35}, "measured": ["Measured at an unlisted temperature: a = 6.761 Å, b = 10.507 Å and c = 11.081 Å (Staffel and Meyer, Zeitschrift für anorganische und allgemeine Chemie 574, 107, 1989; COD 1541000). The relaxed volume is 4.5% smaller. In the measured cell, the relaxed fractional coordinates put every atom within 0.10 Å of its measured place.", "Measured: volume 32.80 Å³/atom (diffraction)."], "notes_on_the_results": {"notes": ["DFT reaches this structure both by itself and after a learned potential has taken the relaxation's first steps. No distortion of lower symmetry was looked for, except any that an order of spins or orbitals brings, so the crystal may be unstable against one.", "Through its 7 Br, Na shares an edge with 1 In, and corners with 6 Na and 5 In. Through its 4 Br, In shares an edge with 1 Na, and corners with 5 Na.", "Another structure of this formula, one built by analogy with a form of NaInI₄, in space group P2_1/c, lies 3 meV per atom above the crystal, which counts as a tie, and its volume is about 3% larger.", "No moments survive from a start with parallel spins.", "The band gap is indirect, from a point near k = (0, 0.39, 0.24) to Γ. At their nearest, the two edges' k-points lie 0.28 Å⁻¹ apart. The least direct gap lies at Γ. Here k is in the reciprocal axes of the conventional cell."]}, "run_times": {"relaxation_and_ground_state": ["r²SCAN+rVV10 single point, 2 runs (24 atoms, 12 k-points, spin-polarised): 41 to 42 s each on 4 vCPUs (AMD EPYC).", "r²SCAN+rVV10 single point (24 atoms, 54 k-points): 15 s on 16 vCPUs (AMD EPYC).", "r²SCAN+rVV10 relaxation, 2 runs (24 atoms, 12 k-points): 16 s (5 steps) and 18 s (6 steps) on 16 vCPUs (AMD EPYC).", "r²SCAN+rVV10 single point with band energies, 2 runs (24 atoms, 16 k-points): 14 s (bands at 14 k-points) and 34 s (bands at 48 k-points) on 16 vCPUs (AMD EPYC).", "Together these used 31 vCPU-minutes."]}}